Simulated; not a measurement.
{"material": "Ba(110) on Pd₂Si(11−21) (Fe₂P structure)", "family": "metal films on ceramics with which they would react", "design": {"metal": "Ba(110)", "substrate": "Pd2Si(11-21)"}, "interface": "Ba(110) on Pd₂Si(11−21) (Fe₂P structure)", "metal_structure": "bcc", "model": "A clean film on a clean face, at 0 K. It is strained to a common cell with at least six of its atoms to a layer, and never to a smaller one or a multiple of that, even where the two lattices match, so it usually meets the face at many different sites. The work of adhesion is the work to part them, or twice the metal's surface energy if that is less. The contact angle follows from it by the Young–Dupré equation.", "method": "r²SCAN+rVV10 with PAW at 450 eV, in the DFT code. The learned potential PET-MAD searched for the face's reconstruction and the film's placing, and DFT relaxed the lowest that it found, with the ceramic's lower half held and the film's outer layers rigid. There is no dipole correction. Each material's crystal and surface energy, and an insulator's band edges, were calculated once beforehand, and aren't among this design's timed runs.", "check_against_measurements": {"summary": "This method failed its check. On 45 pairs that would react, changes in the work of adhesion were 1.3 J/m² from those of liquid drops, mostly read at second hand, where 0.45 was allowed and predicting none gives 0.94. Under half of the large changes had the right sign. The drops' works were divided by 0.78, for temperature. A real drop lies on the products of its reaction, while this film lies on the unreacted crystal. The angle was not scored, and the height and any barrier are unchecked.", "properties": {}}, "warnings": ["To fit the cell, the film is strained by over 7% in one direction, far more than a thick film would hold. The work to part is that strained film's, while the metal's surface energy, which sets the contact angle and caps the work of adhesion, is the unstrained one."], "work_of_adhesion_J_per_m2": 0.8, "work_to_part_J_per_m2": 2.07, "work_to_part_before_sides_relax_J_per_m2": 2.29, "work_to_part_by_PET_MAD_J_per_m2": 1.75, "given_back_as_sides_relax_J_per_m2": {"film": 0.11, "ceramic": 0.11}, "contact_angle_degrees": 0, "metal_surface_energy_J_per_m2": 0.4, "ceramic_surface_energy_mean_of_both_faces_J_per_m2": 1.76, "first_layer_above_highest_ceramic_atom_angstrom": 2.19, "first_layer_to_nearest_ceramic_atom": {"Ba–Si": {"least_angstrom": 3.12, "mean_angstrom": 3.37, "film_atoms": 6, "film_atoms_near_the_least": 5, "near_means_within_angstrom": 0.35}, "Ba–Pd": {"least_angstrom": 2.97, "mean_angstrom": 3.15, "film_atoms": 6, "film_atoms_near_the_least": 5, "near_means_within_angstrom": 0.35}}, "in_the_top_angstrom_of_a_cell_of_the_bare_face": "3 Si and 6 Pd", "area_angstrom2": 106.2, "film_principal_strains": [0.0901, -0.0845], "angle_as_laid_between_film_shortest_in_plane_bond_and_face_shortest_repeat_degrees": 30.7, "k_mesh": [4, 2, 1], "crystals": ["Pd₂Si is indexed in P-62m, with a = 6.460 Å, c = 3.479 Å, as DFT relaxed it. It started from the Crystallography Open Database's entry 9017376, which PET-MAD relaxed first."], "structure_relaxed_by_PET_MAD": {"cell_angstrom": [[-1.195, 7.239, 0.0], [-14.675, 0.0, 0.0], [0.0, 0.0, 32.482]], "elements": ["Si", "Si", "Pd", "Pd", "Pd", "Pd", "Pd", "Pd", "Pd", "Pd", "Pd", "Pd", "Pd", "Pd", "Si", "Si", "Si", "Si", "Si", "Si", "Pd", "Pd", "Pd", "Pd", "Pd", "Pd", "Pd", "Pd", "Pd", "Pd", "Pd", "Pd", "Si", "Si", "Si", "Si", "Si", "Si", "Pd", "Pd", "Pd", "Pd", "Pd", "Pd", "Pd", "Pd", "Pd", "Pd", "Pd", "Pd", "Si", "Si", "Si", "Si", "Si", "Si", "Pd", "Pd", "Pd", "Pd", "Pd", "Pd", "Pd", "Pd", "Pd", "Pd", "Pd", "Pd", "Si", "Si", "Si", "Si", "Ba", "Ba", "Ba", "Ba", "Ba", "Ba", "Ba", "Ba", "Ba", "Ba", "Ba", "Ba", "Ba", "Ba", "Ba", "Ba", "Ba", "Ba", "Ba", "Ba", "Ba", "Ba", "Ba", "Ba"], "positions_angstrom": [[-2.716, 5.429, 5.525], [-10.053, 5.429, 5.525], [-1.208, 7.215, 5.5], [-8.545, 7.215, 5.5], [-5.595, 2.074, 5.972], [-12.932, 2.074, 5.972], [-5.034, 4.941, 5.963], [-12.371, 4.941, 5.963], [-2.824, 3.063, 5.966], [-10.161, 3.063, 5.966], [-2.591, 0.247, 6.527], [-9.928, 0.247, 6.527], [-7.85, 4.726, 6.533], [-15.187, 4.726, 6.533], [-0.731, 2.037, 6.469], [-8.068, 2.037, 6.469], [-6.381, 6.849, 6.421], [-13.719, 6.849, 6.421], [-4.485, 3.353, 7.716], [-11.822, 3.353, 7.716], [-2.925, 5.198, 7.933], [-10.262, 5.198, 7.933], [-7.305, 0.107, 8.315], [-14.642, 0.107, 8.315], [-6.812, 2.895, 8.343], [-14.149, 2.895, 8.343], [-4.584, 0.98, 8.31], [-11.921, 0.98, 8.31], [-2.254, 2.586, 8.727], [-9.591, 2.586, 8.727], [-5.613, 5.437, 8.727], [-12.95, 5.437, 8.727], [-3.669, 7.206, 8.978], [-11.006, 7.206, 8.978], [-0.825, 4.793, 8.978], [-8.162, 4.793, 8.978], [-6.188, 1.363, 10.145], [-13.553, 1.363, 10.172], [-4.583, 3.232, 10.148], [-12.002, 3.261, 10.308], [-2.693, 5.198, 10.796], [-10.205, 5.372, 10.728], [-1.187, 0.81, 10.825], [-8.487, 0.882, 10.828], [-7.47, 6.224, 10.734], [-14.765, 6.246, 10.765], [-7.267, 3.405, 11.118], [-14.825, 3.387, 11.015], [-3.952, 0.59, 11.02], [-11.274, 0.598, 10.993], [-5.254, 5.304, 11.256], [-12.634, 5.31, 11.462], [-2.591, 2.765, 11.504], [-9.79, 2.884, 11.178], [-1.61, 6.573, 12.742], [-8.976, 6.558, 12.714], [-6.114, 1.164, 12.692], [-13.384, 1.182, 12.847], [-4.637, 3.508, 12.927], [-12.048, 3.638, 13.346], [-4.004, 6.294, 13.134], [-11.332, 6.387, 13.208], [-1.939, 4.273, 13.448], [-9.189, 4.205, 13.076], [-6.738, 5.535, 13.37], [-14.159, 5.628, 13.492], [-1.417, 1.512, 13.565], [-8.671, 1.446, 13.718], [-7.022, 3.208, 13.694], [-14.419, 3.27, 13.358], [-3.837, 1.154, 13.537], [-10.968, 1.53, 13.192], [-2.614, 7.014, 15.977], [-5.52, 10.837, 15.855], [-7.633, 7.294, 15.76], [-11.006, 10.889, 15.901], [-12.746, 7.1, 15.878], [-0.942, 10.634, 16.428], [-0.484, 6.395, 19.872], [-3.523, 9.941, 19.93], [-5.336, 6.316, 19.849], [-8.374, 9.94, 19.806], [-10.243, 6.312, 19.847], [-13.193, 9.894, 19.937], [-2.889, 6.366, 23.44], [-5.932, 9.986, 23.44], [-7.78, 6.366, 23.44], [-10.824, 9.986, 23.44], [-12.672, 6.366, 23.44], [-1.04, 9.986, 23.44], [-0.443, 6.366, 26.982], [-3.486, 9.986, 26.982], [-5.335, 6.366, 26.982], [-8.378, 9.986, 26.982], [-10.226, 6.366, 26.982], [-13.269, 9.986, 26.982]]}, "structure_relaxed_by_DFT": {"cell_angstrom": [[-1.195, 7.239, 0.0], [-14.675, 0.0, 0.0], [0.0, 0.0, 32.482]], "elements": ["Si", "Si", "Pd", "Pd", "Pd", "Pd", "Pd", "Pd", "Pd", "Pd", "Pd", "Pd", "Pd", "Pd", "Si", "Si", "Si", "Si", "Si", "Si", "Pd", "Pd", "Pd", "Pd", "Pd", "Pd", "Pd", "Pd", "Pd", "Pd", "Pd", "Pd", "Si", "Si", "Si", "Si", "Si", "Si", "Pd", "Pd", "Pd", "Pd", "Pd", "Pd", "Pd", "Pd", "Pd", "Pd", "Pd", "Pd", "Si", "Si", "Si", "Si", "Si", "Si", "Pd", "Pd", "Pd", "Pd", "Pd", "Pd", "Pd", "Pd", "Pd", "Pd", "Pd", "Pd", "Si", "Si", "Si", "Si", "Ba", "Ba", "Ba", "Ba", "Ba", "Ba", "Ba", "Ba", "Ba", "Ba", "Ba", "Ba", "Ba", "Ba", "Ba", "Ba", "Ba", "Ba", "Ba", "Ba", "Ba", "Ba", "Ba", "Ba"], "positions_angstrom": [[-2.716, 5.429, 5.525], [-10.053, 5.429, 5.525], [-1.208, 7.215, 5.5], [-8.545, 7.215, 5.5], [-5.595, 2.074, 5.972], [-12.932, 2.074, 5.972], [-5.034, 4.941, 5.963], [-12.371, 4.941, 5.963], [-2.824, 3.063, 5.966], [-10.161, 3.063, 5.966], [-2.591, 0.247, 6.527], [-9.928, 0.247, 6.527], [-7.85, 4.726, 6.533], [-15.187, 4.726, 6.533], [-0.731, 2.037, 6.469], [-8.068, 2.037, 6.469], [-6.381, 6.849, 6.421], [-13.719, 6.849, 6.421], [-4.485, 3.353, 7.716], [-11.822, 3.353, 7.716], [-2.925, 5.198, 7.933], [-10.262, 5.198, 7.933], [-7.305, 0.107, 8.315], [-14.642, 0.107, 8.315], [-6.812, 2.895, 8.343], [-14.149, 2.895, 8.343], [-4.584, 0.98, 8.31], [-11.921, 0.98, 8.31], [-2.254, 2.586, 8.727], [-9.591, 2.586, 8.727], [-5.613, 5.437, 8.727], [-12.95, 5.437, 8.727], [-3.669, 7.206, 8.978], [-11.006, 7.206, 8.978], [-0.825, 4.793, 8.978], [-8.162, 4.793, 8.978], [-6.188, 1.364, 10.139], [-13.556, 1.359, 10.158], [-4.567, 3.224, 10.135], [-11.966, 3.232, 10.244], [-2.695, 5.195, 10.806], [-10.208, 5.388, 10.737], [-1.182, 0.831, 10.814], [-8.482, 0.908, 10.84], [-7.49, 6.241, 10.73], [-14.787, 6.246, 10.745], [-7.242, 3.427, 11.058], [-14.756, 3.397, 11.029], [-3.94, 0.564, 10.977], [-11.261, 0.512, 10.936], [-5.268, 5.294, 11.22], [-12.66, 5.265, 11.39], [-2.54, 2.788, 11.446], [-9.758, 2.93, 11.114], [-1.598, 6.555, 12.73], [-8.981, 6.538, 12.735], [-6.098, 1.17, 12.657], [-13.372, 1.187, 12.714], [-4.614, 3.511, 12.887], [-12.045, 3.622, 13.24], [-4.014, 6.295, 13.083], [-11.37, 6.38, 13.139], [-1.916, 4.246, 13.37], [-9.148, 4.156, 13.015], [-6.726, 5.501, 13.301], [-14.143, 5.594, 13.408], [-1.39, 1.474, 13.542], [-8.63, 1.394, 13.754], [-7.003, 3.187, 13.674], [-14.406, 3.231, 13.42], [-3.799, 1.176, 13.442], [-10.874, 1.583, 13.046], [-2.63, 6.985, 15.981], [-5.435, 10.754, 15.842], [-7.499, 7.208, 15.721], [-11.091, 10.922, 15.85], [-12.902, 7.201, 15.744], [-0.924, 10.71, 16.53], [-0.503, 6.437, 19.859], [-3.592, 10.05, 19.901], [-5.367, 6.412, 19.758], [-8.422, 10.015, 19.676], [-10.331, 6.377, 19.735], [-13.253, 9.962, 19.927], [-2.909, 6.363, 23.377], [-5.952, 9.982, 23.377], [-7.801, 6.363, 23.377], [-10.844, 9.982, 23.377], [-12.692, 6.363, 23.377], [-1.061, 9.982, 23.377], [-0.464, 6.363, 26.919], [-3.507, 9.982, 26.919], [-5.355, 6.363, 26.919], [-8.398, 9.982, 26.919], [-10.247, 6.363, 26.919], [-13.29, 9.982, 26.919]]}, "work_of_adhesion_is_capped": "The calculated work to part is larger than the metal's own work of cohesion, so the work of adhesion is the latter. The work to part is the interface's, and a margin of under about 0.1 J/m² doesn't settle which would break first.", "notes_on_the_results": {"warnings": ["The ceramic's top, from which the height is taken, is at its highest Pd, and 0.27 Å above the bare face's. Of the atoms in its outer 1 Å, 7 of 12 Pd have risen by 0.11 to 0.36 Å, 2 of 6 Si have risen by 0.11 to 0.20 Å, 2 of 12 Pd have sunk by 0.14 to 0.18 Å and 1 of 6 Si has sunk by 0.30 Å. The rest have kept their heights within 0.1 Å.", "By PET-MAD's energies of known phases, these two would react, by 0.26 eV an atom. This is their contact before any new phase has grown."]}, "run_times": ["search of a film's placings with PET-MAD (96 atoms): 87 s on 16 vCPUs (AMD EPYC).", "r²SCAN+rVV10 relaxation of a slab, 5 runs (24 to 96 atoms): 23 to 739 s each on 16 vCPUs (AMD EPYC, Intel Xeon)."]}